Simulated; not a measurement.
{"formula": "LaMg2VN4", "space_group": "Pmn2_1", "property": "Pockels effect", "method": {"name": "r²SCAN perturbation theory for χ⁽²⁾, the Raman tensors, the Born charges and the vibrations at Γ, in a clamped cell at 0 K and at low optical frequency", "program": "The DFT code, with our own scripts for combining those by Veithen, Gonze and Ghosez's formula", "known_error": "In our tests on ten bulk crystals with gaps over 1.5 eV in r²SCAN, a main entry was typically 16% from the measured one and 0.6 to 1.3 times it, but three or four times off against films of AlN and GaN, and other entries were rougher."}, "notes": ["r is in Voigt's notation, with x, y and z along a, b and c. Symmetry gives the entries that aren't listed, and all change sign in the inverted crystal.", "Each largest value is over all polarisations of the light and directions of the field. The field's sense, which isn't given, is the one that makes r positive, and its parts' signs follow that.", "A field E changes the refractive index n by −n³rE/2.", "The remaining notes are on the crystal's structure and ground state.", "The gap in r²SCAN is typically 20 to 30% too narrow, by our tests."], "values": {"largest_r_pm_per_V": 5.03, "largest_n3r_pm_per_V": 72.0, "largest_n3r_over_the_permittivity_along_the_field_pm_per_V": 4.32, "of_the_largest_r": {"light_polarised": "along c", "field": "along c", "electrons_part_pm_per_V": 1.64, "ions_part_pm_per_V": 3.39, "clamped_permittivity_along_the_field": 16.7, "vibrations_that_give_most": [{"frequency_cm-1": 157, "part_pm_per_V": 2.79, "kinetic_energy": "49% on La, 23% on N, 16% on V and 12% on Mg"}, {"frequency_cm-1": 334, "part_pm_per_V": 0.44, "kinetic_energy": "61% on Mg, 22% on N and 13% on V"}]}, "r_pm_per_V": {"r33": 5.03, "r51": -2.05, "r13": -1.27, "r42": -0.82, "r23": -0.73}, "electrons_parts_pm_per_V": {"r33": 1.64, "r51": -1.4, "r13": -1.3, "r42": -0.64, "r23": -0.69}, "ions_parts_pm_per_V": {"r33": 3.39, "r51": -0.65, "r13": 0.02, "r42": -0.18, "r23": -0.04}, "refractive_indices_for_light_polarised": {"along a": 2.526, "along b": 2.341, "along c": 2.428}}, "structure": {"cell": {"a": 7.1, "b": 5.826, "c": 5.427}, "sites": [["La", "2a", 0, 0.1499, 0], ["Mg", "4b", 0.2454, 0.3397, 0.485], ["V", "2a", 0, 0.8051, 0.4786], ["N", "2a", 0, 0.1201, 0.5212], ["N", "2a", 0, 0.7665, 0.1488], ["N", "4b", 0.2074, 0.6729, 0.6067]], "relaxed_in": "r²SCAN", "starting_structure": "a calculated one from the Alexandria database"}, "ground_state": {"method": "r²SCAN", "program": "dft", "energy_above_hull_meV_per_atom": 0, "magnetic_order": "none"}, "notes_on_the_results": {"notes": ["The electrons' response keeps r²SCAN's own gap, which is about 2.7 eV on its k-mesh, though a mesh can miss the band edges. The cell is clamped, as above its acoustic resonances, so the part that a piezoelectric strain adds is left out.", "The product n³r is largest for about the same light and field as r.", "The ratio of n³r to the clamped permittivity along the field is largest for about the same light and field as r."]}, "run_times": {"this_property": ["r²SCAN DFPT Raman tensors and χ⁽²⁾ with their ground state (16 atoms, 80 k-points, further k-points of its own for the field's response): 1.8 min on 16 vCPUs (Intel Xeon).", "r²SCAN DFPT Γ-point phonons, permittivity and Born charges with their ground state (16 atoms, 72 k-points, further k-points of its own for the field's response): 48 s on 16 vCPUs (AMD EPYC).", "Together these used 42 vCPU-minutes."]}}